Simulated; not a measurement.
{"formula": "NdTiO3", "space_group": "Pnma", "property": "lattice thermal conductivity", "of": {"temperature_K": 300}, "method": {"name": "the phonons' Boltzmann equation with three-phonon, four-phonon and isotope scattering but none by spins, and wave-like tunnelling between branches, on forces from r²SCAN+U", "program": "Our DFT code, phono3py 4.13 and FourPhonon 1.3, with our own scripts for the force constants", "known_error": "In our test of r²SCAN near 300 K on 44 crystals that are bonded in three dimensions, it lay typically 13% above single crystals' measured values and 50% above polycrystals', and one in ten was off by a factor of 2. None of those was a metal or a magnet, or held hydrogen."}, "notes": ["The crystal is taken as perfectly ordered, and any mixing of its elements on one kind of site, as in a solid solution, would usually lower the conductivity, and greatly if their masses differ widely.", "The conductivity is a mean over directions, for the perfect lattice as it is at 0 K, whether or not that survives to this temperature.", "The force constants were fitted to the forces in 70 randomly displaced supercells, with Born charges found by perturbation theory in our DFT code with PBEsol+U, on the crystal as relaxed in that, with a U of 4 eV on Ti.", "The forces are those of the ferromagnetic state that was calculated, at 0 K. Heat that the spins carry is left out, and so is their scattering of phonons. That scattering would lower the lattice's part, above all where the spins are disordered. In our test at 300 K, MnF₂, MnO and MnTe, and NiO and Fe₂O₃ with a U, came out at 0.7 to 1.4 times their measured conductivities, but Cr₂O₃ at 3.4 times.", "The strongest bonds set the cubic forces' share, which says little of a loosely held atom.", "The carriers' medians are weighted by the heat that each mode carries, and that of the free path needn't be the product of the other two. These medians follow whichever modes still carry the heat, so more scattering can raise them.", "Branches are counted from the lowest at each wavevector.", "The phonons' mesh has 315 wavevectors, and a listed mode's share of the heat is that of all its equivalent wavevectors together. The modes nearest Γ also stand for the longer waves that the mesh misses, so their shares, and those of the lowest frequencies, depend on the mesh.", "Tunnelling between branches is in the conductivity, and is left out of the shares of the heat and of the medians.", "The 4f levels of Nd, which scatter phonons and hold heat in a real crystal, are left out.", "The heat capacity and the diffusivity too are the vibrations' alone.", "Wavevectors q are in the reciprocal axes of the conventional cell.", "Our tests of these vibrations against measurement had no crystal with a partly filled 4f shell in the core.", "The remaining notes are on the crystal's structure and ground state.", "Nd is calculated as trivalent, with its 4f electrons held in the core, so their moment and levels are left out. Its PAW file is pslibrary's, regenerated with an added f projector that was set by agreement with VASP.", "r²SCAN+U can choose the wrong magnetic order, or give one to a crystal that really has none.", "A U can give moments to a compound with one d electron that really has none, as it does the metal SrVO₃, and VO₂, whose ions really pair."], "caution": "The crystal's structure or ground state is in some doubt; see the notes after the results.", "values": {"conductivity_W_per_m_K": 5.8, "conductivity_by_axis_W_per_m_K": {"a": 5.4, "b": 5.8, "c": 6.3}, "isotopically_pure_conductivity_W_per_m_K": 5.9, "conductivity_in_100_nm_grains_W_per_m_K": 4.0, "conductivity_by_axis_within_one_100_nm_grain_W_per_m_K": {"a": 3.7, "b": 4.3, "c": 4.0}, "frequency_below_which_heat_is_carried_in_100_nm_grains_cm-1": {"50%": 75, "90%": 317}, "percent_of_heat_by_the_lowest_three_branches_in_100_nm_grains": 62, "lattice_thermal_diffusivity_mm2_per_s": 2.1, "isochoric_heat_capacity_MJ_per_m3_K": 2.7, "heat_carriers": {"median_free_path_nm": 43, "median_speed_km_per_s": 2.9, "median_lifetime_ps": 12, "percent_of_heat_capacity_that_carries_half_the_heat": 0.69}, "frequency_below_which_heat_is_carried_cm-1": {"50%": 64, "90%": 263}, "percent_of_heat_by_frequency_cm-1": {"0 to 50": 33, "50 to 100": 45, "100 to 150": 6, "150 to 200": 2, "200 to 250": 4, "250 to 300": 3, "300 to 350": 2, "350 to 400": 2, "over 400": 3}, "percent_of_heat_by_branch": {"1": 22, "2": 26, "3": 26, "4": 3, "5": 2, "6": 1, "7 to 60": 20}, "modes_that_carry_the_most_heat": [{"branch": 3, "at": "q = (0, 0, 1/9)", "equivalent_wavevectors": 2, "frequency_cm-1": 44, "speed_km_per_s": 6.3, "lifetime_ps": 58, "percent_of_heat": 6.7}, {"branch": 3, "at": "q = (0, 1/5, 1/9)", "equivalent_wavevectors": 4, "frequency_cm-1": 68, "speed_km_per_s": 5.7, "lifetime_ps": 15, "percent_of_heat": 3.1}, {"branch": 3, "at": "q = (1/7, 0, 1/9)", "equivalent_wavevectors": 4, "frequency_cm-1": 67, "speed_km_per_s": 5.7, "lifetime_ps": 14, "percent_of_heat": 2.9}, {"branch": 2, "at": "q = (1/7, 0, 0)", "equivalent_wavevectors": 2, "frequency_cm-1": 30, "speed_km_per_s": 3.6, "lifetime_ps": 53, "percent_of_heat": 2.7}, {"branch": 2, "at": "q = (1/7, 0, 1/9)", "equivalent_wavevectors": 4, "frequency_cm-1": 38, "speed_km_per_s": 3.5, "lifetime_ps": 33, "percent_of_heat": 2.5}, {"branch": 3, "at": "q = (1/7, 0, 0)", "equivalent_wavevectors": 2, "frequency_cm-1": 48, "speed_km_per_s": 5.4, "lifetime_ps": 22, "percent_of_heat": 2.5}, {"branch": 3, "at": "q = (1/7, 1/5, 0)", "equivalent_wavevectors": 4, "frequency_cm-1": 75, "speed_km_per_s": 5.4, "lifetime_ps": 12, "percent_of_heat": 2.4}, {"branch": 3, "at": "q = (1/7, 1/5, 1/9)", "equivalent_wavevectors": 8, "frequency_cm-1": 85, "speed_km_per_s": 4.8, "lifetime_ps": 8.9, "percent_of_heat": 2.4}], "heat_capacity_weighted_anharmonic_linewidth_percent_of_frequency": 2.1, "cubic_forces_at_classical_thermal_displacements_percent_of_harmonic": 15, "four_phonon_percent_of_heat_carrying_phonons_scattering": 4, "tunnelling_percent_of_conductivity": 9}, "structure": {"cell": {"a": 5.772, "b": 7.78, "c": 5.498}, "sites": [["Nd", "4c", 0.0661, 0.25, 0.4818], ["Ti", "4a", 0, 0, 0], ["O", "4c", 0.4742, 0.25, 0.6012], ["O", "8d", 0.1971, 0.5486, 0.7007]], "relaxed_in": "r²SCAN+U (U = 1.4 eV on Ti)", "starting_structure": "a calculated one from the Materials Project"}, "ground_state": {"method": "r²SCAN+U", "program": "our DFT code", "energy_above_hull_meV_per_atom": 0, "magnetic_order_without_4f_moments": "ferromagnetic"}, "notes_on_the_results": {"notes": ["The conductivity would be 3% higher without four-phonon scattering, and unchanged in the relaxation-time approximation.", "Our own correction for the longest sound waves, which phono3py's mesh samples poorly, gives 15% of the conductivity.", "The grains' walls are taken to scatter every phonon. The conductivity in grains includes 0.51 W/(m K) of tunnelling, which was calculated again with the walls' scattering added to the modes' widths. The values by axis within one grain include tunnelling.", "Tunnelling isn't calculated again for the mean values without four-phonon scattering and with one isotope of each element, but is held at 0.51 W/(m K).", "By the fitted force constants, the lowest optical mode at Γ is 97 cm⁻¹, moving the atoms mostly along b, with 93% of its kinetic energy on Nd; and the lowest mode of the waves that double the cell, at q = (0, 1/2, 0), is 68 cm⁻¹, moving the atoms mostly along c, with 71% of its kinetic energy on Nd, 15% on O and 13% on Ti. A mode can be low because its atoms are heavy, so these shares needn't show which atom is held most loosely.", "A separate calculation of its harmonic spectrum, by frozen waves, found no imaginary mode at its own wavevectors.", "The remaining notes are on the crystal's structure and ground state.", "The lowest calculated mixture of competing phases rests on the fitted energy of Ti, with which that metal's compounds are usually off by 0.1 eV for each of its atoms, and seldom by over 0.3. Alloys and other metal-rich compounds of Ti are left out in r²SCAN+U, and one of them might lower the mixture."]}, "run_times": {"this_property": ["Drawing of randomly displaced supercells: 3 s on 4 vCPUs (AMD EPYC).", "Our DFT code, r²SCAN+U single point, 74 runs (spin-polarised): from 29 s (60 atoms, 2×2×2 k-mesh) to 5.6 min (100 atoms, 2×2×2 k-mesh) on 16 vCPUs (AMD EPYC), summing to 96 min.", "Our DFT code, PBEsol+U single point, 5 runs (20 atoms, spin-polarised): from 12 s (24 k-points, light settings) to 63 s (160 k-points) on 4 vCPUs (AMD EPYC), summing to 2.0 min.", "Our DFT code, PBEsol+U search for the lowest filling of the orbitals, 2 runs (20 atoms, 18 k-points, spin-polarised, light settings): 18 to 74 s each on 4 vCPUs (AMD EPYC).", "Our DFT code, PBEsol+U relaxation (20 atoms, 36 k-points, spin-polarised, 7 steps): 43 s on 16 vCPUs (AMD EPYC).", "Our DFT code, PBEsol+U single point with band energies, 2 runs (20 atoms, 160 k-points, spin-polarised): 21 s (bands at 34 k-points) and 22 s (bands at 71 k-points) on 16 vCPUs (AMD EPYC).", "Our DFT code, PBEsol+U DFPT permittivity and Born charges with their ground state (20 atoms, 72 k-points, 288-point k-mesh for the field's response in a reduced basis, spin-polarised): 3.5 min on 16 vCPUs (AMD EPYC).", "phono3py and FourPhonon, phonon Boltzmann transport with three-phonon scattering and randomly sampled four-phonon processes, after a fit of force constants to given forces (20 atoms, 315 three-phonon q-points): 7.8 min on 16 vCPUs (AMD EPYC).", "Together these used 29 vCPU-hours."]}}